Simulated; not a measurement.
{"formula": "TlFeF4", "space_group": "C2/c", "property": "band gap", "method": {"name": "HSE06, without phonons or spin–orbit coupling, but for the values that name the coupling", "program": "dft", "known_error": "In our tests on 44 magnetic insulators of 3d metals, HSE06 missed the measured gap, mostly an edge of absorption, by 0.7 eV on average, and was usually too wide."}, "notes": ["Excitations within a partly filled d shell can absorb light far below this gap.", "That is with the moments along c, and is only an estimate, since a magnet's band edges may be other states in the two methods.", "Coordinates of k are in the reciprocal axes of the conventional cell.", "The remaining notes are on the crystal's structure and ground state.", "r²SCAN+U can choose the wrong magnetic order, or give one to a crystal that really has none."], "values": {"band_gap_eV": 3.64, "gap_type": "indirect, but nearly direct", "valence_top_at": "zone-boundary point k = (1, 0, 0)", "conduction_bottom_at": "zone-boundary point k = (0.5, 0.5, 0)", "least_direct_gap_eV": 3.65, "least_direct_gap_at": "zone-boundary point k = (0.5, 0.5, 0)", "band_gap_with_spin_orbit_eV": 3.63, "sizes_of_the_largest_moments_within_atomic_spheres_μB": {"Fe": 4.07, "F": 0.11}}, "structure": {"cell": {"a": 13.617, "b": 5.259, "c": 5.384, "beta": 110.25}, "sites": [["Tl", "4e", 0, 0.2342, 0.25], ["Fe", "4c", 0.25, 0.25, 0], ["F", "8f", 0.1081, 0.3484, 0.8985], ["F", "8f", 0.2158, 0.0514, 0.6718]], "relaxed_in": "r²SCAN+U (U = 2.5 eV on Fe)", "starting_structure": "a calculated one from the Open Quantum Materials Database"}, "ground_state": {"method": "r²SCAN+U", "program": "dft", "energy_above_hull_meV_per_atom": 0, "band_gap_eV": 2.8, "band_gap_with_spin_orbit_eV": 2.79, "magnetic_order": "antiferromagnetic"}, "notes_on_the_results": {"notes": ["The gap with spin–orbit coupling is HSE06's, less the 0.01 eV that the coupling takes from the gap in r²SCAN+U on this structure."]}, "run_times": {"this_property": ["HSE06 single point with band energies (12 atoms, 48 k-points, bands at 3 k-points, spin-polarised): 29 s on 16 vCPUs (Intel Xeon)."]}}